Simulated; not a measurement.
{"formula": "MgCd2ZnSe4", "space_group": "I-4", "property": "point defect", "of": {"defect": "interstitial H"}, "method": {"name": "r²SCAN+rVV10 supercell at one k-point, searched from several starting structures in PBEsol, corrected for its size, and set against HSE06's band edges", "program": "VASP 6.6.1, with our DFT code for the band edges and the permittivity, and pydefect 0.10.1 for the correction", "known_error": "Hydrogen's levels were 0.07 eV from measured ones on average in eight semiconductors; formation energies were 0.5 eV off for Schottky and Frenkel pairs, nearly all in halides, and a like calculation of neutral oxygen vacancies was 0.8 eV off."}, "notes": ["Charges from +1 to −1 were calculated, in a supercell of 48 atoms whose images lie 11.1 Å apart. There, at one mean-value k-point, away from Γ, VASP relaxed ten defect structures with PBEsol, and then, with r²SCAN+rVV10, the best at each charge that the defect held. A relaxation stops, often at its first step in the second functional, once it is predicted to gain under 4 meV more in the first or 8 meV in the second, and that gain is counted. One that runs out of steps may have up to 50 meV left. The size correction (after Kumagai and Oba) uses a static permittivity of 8.8.", "H₂ is taken as no richer than at 1000 K and 1 bar, and all else is at 0 K.", "Only its likeliest places were calculated, so a lower one may have been missed. Only the nearest neighbours are listed, so longer bonds may be left out.", "The remaining notes are on the crystal's structure and ground state.", "The gap in r²SCAN+rVV10 is typically 20 to 30% too narrow, by our tests."], "structure": {"cell": {"a": 5.946, "c": 11.843}, "sites": [["Mg", "2a", 0, 0, 0], ["Cd", "2b", 0, 0, 0.5], ["Cd", "2c", 0, 0.5, 0.25], ["Zn", "2d", 0, 0.5, 0.75], ["Se", "8g", 0.2299, 0.2579, 0.8716]], "relaxed_in": "r²SCAN+rVV10", "starting_structure": "a calculated one from the Open Quantum Materials Database"}, "values": {"host_band_gap_eV": 2.23, "stable_charges": [1, -1], "transition_levels": [{"charges": "+1/-1", "above_valence_band_eV": 1.65, "below_conduction_band_eV": 0.58}], "formation_energy_with_fermi_level_at_valence_band_top_eV": {"+1": 0.52, "-1": 3.82}, "formation_energy_with_fermi_level_in_mid_gap_eV": 1.63, "growth_for_these_energies": {"favours_the_defect": "most", "chemical_potentials_from_elements_at_0_K_eV": {"H": -0.71}, "in_equilibrium_with": ["H₂ gas at 1000 K and 1 bar"]}}, "ground_state": {"method": "r²SCAN+rVV10", "program": "our DFT code", "energy_above_hull_meV_per_atom": 12, "magnetic_order": "none"}, "notes_on_the_results": {"notes": ["Aligned by the mean electrostatic potential, HSE06's valence-band top lies 0.30 eV below r²SCAN+rVV10's, and its conduction-band bottom 0.21 eV above r²SCAN+rVV10's, whose gap is 1.72 eV with the supercell's settings. Unless it is said below, a deep level stays put while those edges move, so its depth changes by that edge's shift.", "The level (+1/−1) takes more than one electron at once (negative U), and there the charge 0 lies 0.35 eV higher with its electron self-trapped (and its self-interaction taken out).", "At a charge of +1, it has 1 Se at 1.48 Å, and one Zn atom has moved 0.7 Å away from it. At a charge of −1, it has 1 Zn at 1.67 Å and 1 Mg at 2.04 Å, and one Zn atom has moved 1.0 Å towards it.", "The following capture's numbers are only for information, and aren't settled, since one of its two states is never stable. At a charge of 0 the defect can capture a hole from the valence-band top, which frees 2.00 eV. The atoms then move, by 5.0 amu^½ Å in mass-weighted distance, and give 1.02 eV to phonons, so the emission peaks at 0.97 eV. Of that relaxation, 0.12 eV is the correction for the cell's size, mostly for the ions' polarisation beyond it. The motion and its forces are only those within the cell. By the forces that set off that motion, the phonons' mean energy is 134 meV, and so the Huang–Rhys factor is 7.6. That makes the band 0.87 eV wide at half its height in the cold, and 0.88 eV at 300 K. The two states' parabolas cross 0.23 eV up, which is the classical barrier to capture without light. Any error in HSE06's gap passes into these energies. This capture is at the level (+1/0), 2.00 eV above the valence-band top and 0.23 eV below the conduction-band bottom. That isn't among the levels above, since the state at a charge of 0 misses being stable by 0.35 eV where it comes nearest. In that state the electron traps itself. 37% of its orbital is on one Se, with 21% on one Zn and 13% on one H nearby. The Se's bond to H, of 1.48 Å, lengthens by 0.31 Å, its bond to Mg, of 2.61 Å, shortens by 0.09 Å, and its 2 bonds to Cd, of 2.72 Å, shorten by 0.09 Å. The Se moves 0.22 Å relative to those neighbours.", "With the Fermi level at the valence-band top, the formation energy is 2.52 eV at a charge of 0. By these runs that charge is never stable."]}, "run_times": {"this_property": ["Our DFT code, r²SCAN single point, 2 runs (8 atoms): 6 s (4×4×4 k-mesh) and 14 s (200 k-points) on 4 vCPUs.", "Our DFT code, r²SCAN single point with band energies, 3 runs (8 atoms): from 11 s (4×4×4 k-mesh, bands at 62 k-points) to 14 s (5×5×5 k-mesh, bands at 4 k-points) on 4 vCPUs, summing to 39 s.", "Our DFT code, HSE06 single point (8 atoms, 4×4×4 k-mesh): 39 s on 16 vCPUs (AMD EPYC).", "Our DFT code, r²SCAN DFPT Γ-point phonons, permittivity and Born charges with their ground state (8 atoms, 75 k-points, further k-points of its own for the field's response): 43 s on 16 vCPUs (AMD EPYC).", "pydefect, finite-size charge corrections, 14 runs: 2 s each on 4 vCPUs (AMD EPYC), summing to 28 s.", "Its runs, timed or not, include those on the perfect crystal, and any on an element, but not those behind its hull of competing phases."]}}